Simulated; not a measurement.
{"formula": "CaEu2ReO6", "space_group": "P2_1/c", "property": "band gap", "method": {"name": "HSE06, without phonons or spin–orbit coupling", "program": "our DFT code", "known_error": "In our tests on three rock-salt chalcogenides of divalent europium, HSE06's gap was 1 to 1.5 eV narrower than the measured one, and we have no test on its other compounds."}, "notes": ["The least direct gap is taken within one spin.", "With divalent europium this gap depends on the code: VASP's is usually about 0.3 eV narrower than our DFT code's.", "HSE06's band edges were sought on its k-mesh, at points where the ground state's bands lie at or near their edges, and where its own levels pointed to a narrower gap. So a place that symmetry doesn't fix is usually taken from those bands, and is only rough.", "HSE06 with spin–orbit coupling isn't set up here for magnets.", "Spin–orbit coupling, which is left out, may change this gap.", "Coordinates of k are in the reciprocal axes of the conventional cell.", "The remaining notes are on the crystal's structure and ground state.", "r²SCAN can make the volume of a compound of divalent Eu 5% too small.", "The magnetic orders were compared without spin–orbit coupling, which is strong on Re, and can change which is lowest.", "r²SCAN can give a metal moments that are too large, or that the real one lacks, and can choose the wrong order."], "caution": "Some of these results are doubtful; see the notes after them.", "values": {"band_gap_eV": 0.1, "gap_type": "indirect", "valence_top_at": "near k = (0.5, 0.36, 0)", "conduction_bottom_at": "Γ", "least_direct_gap_eV": 0.19, "least_direct_gap_at": "near k = (0.5, 0.36, 0)", "band_gap_with_spin_orbit_eV": null}, "structure": {"cell": {"a": 5.634, "b": 5.878, "c": 9.83, "beta": 124.56}, "sites": [["Ca", "2a", 0, 0, 0], ["Eu", "4e", 0.2683, 0.0583, 0.7507], ["Re", "2d", 0.5, 0, 0.5], ["O", "4e", 0.1652, 0.0401, 0.2713], ["O", "4e", 0.2736, 0.6822, 0.0528], ["O", "4e", 0.3851, 0.2213, 0.0612]], "relaxed_in": "r²SCAN", "starting_structure": "a calculated one from the Open Quantum Materials Database"}, "ground_state": {"method": "r²SCAN", "program": "our DFT code", "energy_above_hull_meV_per_atom": 0, "band_gap_eV": 0.0, "band_gap_with_spin_orbit_eV": 0.0, "magnetic_order": "ferromagnetic"}, "notes_on_the_results": {"notes": ["Both edges belong to the majority spin.", "HSE06 can hold up moments and open a false gap in a compound of a 4d or 5d metal that is really a metal, as many ruthenates and molybdates are.", "The remaining notes are on the crystal's structure and ground state.", "r²SCAN puts europium's filled 4f states too high, which often closes a gap, and then makes its magnetic order unreliable. In that functional the crystal's electrons nearly fill whole bands, so the real one may well be a semiconductor.", "Spin–orbit coupling takes the ground state's density of states at the Fermi level from 0.60 to 0.82 per eV per atom. So large a change may come from a sharp peak, and is then unreliable."]}, "run_times": {"this_property": ["Our DFT code, HSE06 single point with band energies, 3 runs (20 atoms, 60 k-points, spin-polarised): from 46 min (bands at 17 k-points) to 85 min (bands at 8 k-points) on 16 vCPUs (Intel Xeon), summing to 3.3 h.", "Our DFT code, PBEsol+U single point (20 atoms, 12 k-points, spin-polarised): 66 s on 4 vCPUs (Intel Xeon).", "Our DFT code, PBEsol+U search for the lowest filling of the orbitals (20 atoms, 12 k-points, spin-polarised, light settings): 9.5 min on 4 vCPUs (Intel Xeon).", "Our DFT code, PBEsol+U single point, 3 runs (20 atoms, 12 k-points, spin-polarised): 23 to 28 s each on 4 vCPUs (Intel Xeon), summing to 75 s.", "Together these used 54 vCPU-hours."]}}